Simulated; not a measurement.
{"formula": "Ag2SnTeS2", "space_group": "Imm2", "property": "band gap under pressure", "method": {"name": "r²SCAN+rVV10, from cells of slightly less and more volume with the shape and atoms relaxed, at 0 K", "program": "dft", "known_error": "In our tests of r²SCAN on nine mostly stiff crystals without moments, the gap's dE/d ln V was on average 1.0 eV from the measured one and its dE/dP 7 meV per GPa, though a soft crystal's error per GPa can be many times that."}, "notes": ["The remaining notes are on the crystal's structure and ground state.", "The ground state's two gaps alone don't show whether spin–orbit coupling has inverted the bands.", "r²SCAN+rVV10 puts Cu's and Ag's filled d levels too high, so such a compound's gap is typically 0.6 to 1.1 eV too narrow, and can close."], "caution": "Some of these results are doubtful; see the notes after them.", "structure": {"cell": {"a": 4.295, "b": 12.346, "c": 6.053}, "sites": [["Ag", "4d", 0, 0.3155, 0], ["Sn", "2a", 0, 0, 0.0825], ["Te", "2b", 0, 0.5, 0.284], ["S", "4d", 0, 0.1661, 0.286]], "relaxed_in": "r²SCAN+rVV10", "starting_structure": "a calculated one, made by putting other elements into a structure from the Materials Project or the Crystallography Open Database and relaxing it with the learned potential PET-OMat"}, "values": {"gap_slope_with_pressure_meV_per_GPa": 16.5, "gap_slope_with_log_volume_eV": -0.85, "least_direct_gap_slope_with_log_volume_eV": -0.85, "hydrostatic_bulk_modulus_GPa": 51.6}, "ground_state": {"method": "r²SCAN+rVV10", "program": "dft", "energy_above_hull_meV_per_atom": 67, "band_gap_eV": 0.34, "band_gap_with_spin_orbit_eV": 0.34, "magnetic_order": "none"}, "notes_on_the_results": {"notes": ["With 1% less and more volume (steps of 0.01 in ln V), and the shape and atoms relaxed, the pressure changes by +0.53 and −0.51 GPa, which is a bulk modulus of 51.6 GPa. Each 1% of volume changes a by 0.22%, b by 0.34% and c by 0.44%.", "The r²SCAN+rVV10 gap changes by +9 meV when squeezed and by −8 meV when stretched, so dE/d ln V is −0.85 eV and dE/dP is 16.5 meV per GPa.", "The gap stays direct, so the least direct gap has nearly the same slope.", "A slope of under 1 eV in the volume is within the method's error, so even its sign is unsure.", "Spin–orbit coupling may invert the bands, and these values, which leave it out, could then be far off."]}, "run_times": {"this_property": ["r²SCAN+rVV10 relaxation in a fixed cell, 8 runs (6 atoms, 243 k-points): from 6 s (1 step) to 14 s (5 steps) on 16 vCPUs (AMD EPYC), summing to 72 s.", "r²SCAN+rVV10 single point with band energies, 3 runs (6 atoms, 135 k-points, bands at 46 k-points): 8 to 10 s each on 4 vCPUs (AMD EPYC), summing to 27 s.", "Together these used 21 vCPU-minutes."]}}